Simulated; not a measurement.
{"formula": "Na2PdS8O26", "space_group": "P2_1/c", "property": "electric field gradients and quadrupole couplings", "method": {"name": "r²SCAN", "program": "dft", "known_error": "In our tests on 74 crystals, 83 quadrupole couplings of various elements lay typically 10% from the measured ones, and within 25% four times in five, though small ones can be far off."}, "notes": ["The gradients are for atoms at rest. Vzz is the tensor's principal value of largest size. A coupling is the size of eQVzz/h, for the isotope's tabulated quadrupole moment Q (Stone, IAEA, INDC(NDS)-0833, 2021). A site's number counts its element's sites in the structure's order.", "The remaining notes are on the crystal's structure and ground state.", "In our tests on compounds of Rh, Ir, Pd, Pt or Au with oxygen or a halogen, the gap in r²SCAN was typically 30 to 50% narrower than HSE06's, which may itself be too wide."], "caution": "Some of these results are doubtful; see the notes after them.", "structure": {"cell": {"a": 7.07, "b": 16.082, "c": 9.326, "beta": 101.02}, "sites": [["Na", "4e", 0.2508, 0.123, 0.6182], ["Pd", "2a", 0, 0, 0], ["S", "4e", 0.155, 0.7055, 0.1963], ["S", "4e", 0.2178, 0.6168, 0.7393], ["S", "4e", 0.2859, 0.1503, 0.0483], ["S", "4e", 0.4575, 0.5889, 0.191], ["O", "4e", 0.0043, 0.6609, 0.1068], ["O", "4e", 0.0605, 0.6023, 0.8117], ["O", "4e", 0.1209, 0.1057, 0.0886], ["O", "4e", 0.1492, 0.7044, 0.6352], ["O", "4e", 0.1863, 0.7041, 0.3505], ["O", "4e", 0.2292, 0.5603, 0.6164], ["O", "4e", 0.3057, 0.2309, 0.1137], ["O", "4e", 0.3129, 0.5264, 0.1654], ["O", "4e", 0.312, 0.1393, 0.9019], ["O", "4e", 0.3595, 0.6782, 0.1471], ["O", "4e", 0.3809, 0.0877, 0.3786], ["O", "4e", 0.4033, 0.6343, 0.8238], ["O", "4e", 0.4814, 0.0946, 0.1389]], "relaxed_in": "r²SCAN", "starting_structure": "a calculated one from the Materials Project"}, "values": {"sites": {"Na": {"Vzz_1e21_V_per_m2": 0.51, "asymmetry": 0.31, "Vzz_axis": "at 74° to its shortest bond (to O)", "isotope": "23Na", "quadrupole_coupling_size_MHz": 1.28, "highest_NQR_line_MHz": 0.652}, "Pd": {"Vzz_1e21_V_per_m2": null}, "S1": {"Vzz_1e21_V_per_m2": -9.39, "asymmetry": 0.44, "isotope": "33S", "quadrupole_coupling_size_MHz": 15.8, "highest_NQR_line_MHz": 8.12}, "S2": {"Vzz_1e21_V_per_m2": 8.98, "asymmetry": 0.47, "isotope": "33S", "quadrupole_coupling_size_MHz": 15.1, "highest_NQR_line_MHz": 7.81}, "S3": {"Vzz_1e21_V_per_m2": 8.83, "asymmetry": 0.5, "isotope": "33S", "quadrupole_coupling_size_MHz": 14.8, "highest_NQR_line_MHz": 7.71}, "S4": {"Vzz_1e21_V_per_m2": -8.39, "asymmetry": 0.64, "isotope": "33S", "quadrupole_coupling_size_MHz": 14.1, "highest_NQR_line_MHz": 7.5}, "O1": {"Vzz_1e21_V_per_m2": 12.0, "asymmetry": 0.12, "isotope": "17O", "quadrupole_coupling_size_MHz": 7.46, "highest_NQR_line_MHz": 2.23}, "O2": {"Vzz_1e21_V_per_m2": 12.4, "asymmetry": 0.26, "isotope": "17O", "quadrupole_coupling_size_MHz": 7.67, "highest_NQR_line_MHz": 2.27}, "O3": {"Vzz_1e21_V_per_m2": 14.2, "asymmetry": 0.33, "isotope": "17O", "quadrupole_coupling_size_MHz": 8.81, "highest_NQR_line_MHz": 2.59}, "O4": {"Vzz_1e21_V_per_m2": 17.1, "asymmetry": 0.57, "isotope": "17O", "quadrupole_coupling_size_MHz": 10.6, "highest_NQR_line_MHz": 3.01}, "O5": {"Vzz_1e21_V_per_m2": 11.5, "asymmetry": 0.22, "isotope": "17O", "quadrupole_coupling_size_MHz": 7.09, "highest_NQR_line_MHz": 2.11}, "O6": {"Vzz_1e21_V_per_m2": 13.9, "asymmetry": 0.37, "isotope": "17O", "quadrupole_coupling_size_MHz": 8.6, "highest_NQR_line_MHz": 2.51}, "O7": {"Vzz_1e21_V_per_m2": 12.5, "asymmetry": 0.23, "isotope": "17O", "quadrupole_coupling_size_MHz": 7.73, "highest_NQR_line_MHz": 2.29}, "O8": {"Vzz_1e21_V_per_m2": 12.2, "asymmetry": 0.04, "isotope": "17O", "quadrupole_coupling_size_MHz": 7.54, "highest_NQR_line_MHz": 2.26}, "O9": {"Vzz_1e21_V_per_m2": 12.2, "asymmetry": 0.28, "isotope": "17O", "quadrupole_coupling_size_MHz": 7.56, "highest_NQR_line_MHz": 2.23}, "O10": {"Vzz_1e21_V_per_m2": 17.3, "asymmetry": 0.8, "isotope": "17O", "quadrupole_coupling_size_MHz": 10.7, "highest_NQR_line_MHz": 2.92}, "O11": {"Vzz_1e21_V_per_m2": 12.0, "asymmetry": 0.13, "isotope": "17O", "quadrupole_coupling_size_MHz": 7.42, "highest_NQR_line_MHz": 2.22}, "O12": {"Vzz_1e21_V_per_m2": 12.4, "asymmetry": 0.29, "isotope": "17O", "quadrupole_coupling_size_MHz": 7.67, "highest_NQR_line_MHz": 2.27}, "O13": {"Vzz_1e21_V_per_m2": 17.1, "asymmetry": 0.65, "isotope": "17O", "quadrupole_coupling_size_MHz": 10.6, "highest_NQR_line_MHz": 2.96}}}, "ground_state": {"method": "r²SCAN", "program": "dft", "energy_above_hull_meV_per_atom": 0, "magnetic_order": "none"}, "notes_on_the_results": {"notes": ["In 10²¹ V/m², Vzz comes out as −24.9 (asymmetry 0.08) at Pd. That isn't given as a value, since it's what is left of large parts that cancel, on which our codes have disagreed.", "Where the asymmetry is near 1, Vzz's sign and axis say little."]}, "run_times": {"this_property": ["r²SCAN single point with electric field gradients (74 atoms, 40 k-points): 23 s on 16 vCPUs (AMD EPYC)."]}}